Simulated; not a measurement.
{"formula": "YAl3", "space_group": "P6_3/mmc", "property": "relaxed structure and ground state", "method": {"name": "PBEsol", "program": "dft", "in_general": "The crystal is relaxed with density functional theory in a plane-wave PAW code, using PBEsol, a GGA functional, with spin. DFT starts from a learned potential's guess (PET-MAD or PET-OMat) where that lies near the starting structure, and from the starting structure too where the guess goes far. A few collinear magnetic orders are tried wherever a moment survives, and the relaxation keeps the starting symmetry unless such an order lowers it. All this is at 0 K, for perfectly ordered crystals, without zero-point energy, spin–orbit coupling, a Hubbard U or long-range dispersion forces."}, "structure": {"cell": {"a": 6.205, "c": 4.599}, "sites": [["Y", "2c", "1/3", "2/3", 0.25], ["Al", "6h", 0.8522, 0.7044, 0.25]], "relaxed_in": "PBEsol", "starting_structure": "a calculated one from the Materials Project", "before_relaxation": {"space_group": "P6_3/mmc", "cell": {"a": 6.266, "c": 4.595}, "sites": [["Y", "2c", "1/3", "2/3", 0.25], ["Al", "6h", 0.8548, 0.7096, 0.25]]}}, "values": {"volume_Å3_per_atom": 19.17, "density_g_per_cm3": 3.68, "formation_energy_eV_per_atom": -0.452, "band_gap_eV": 0.0, "magnetic_order": "none"}, "notes_on_the_results": {"notes": ["Relaxed YAl₃: space group P6_3/mmc, 8 atoms in the primitive cell, 19.17 Å³ per atom, 3.68 g/cm³", "Neighbours: Y has 12 Al (6 at 3.04 and 6 at 3.11 Å) [anticuboctahedron]. Al has 6 Al (2 at 2.75 and 4 at 2.79 Å) and 4 Y (2 at 3.04 and 2 at 3.11 Å).", "Formation energy: −0.452 eV per atom, from hcp Y (space group P6_3/mmc) and fcc Al (space group Fm-3m).", "Magnetism: no moments survive from a start with parallel spins.", "Band gap (PBEsol): none, so it is a metal. The density of states at the Fermi level, averaged over about 0.1 eV, is 0.39 per eV per atom."]}, "run_times": {"this_calculation": ["PBEsol single point, 4 runs (8 atoms): from 3 s (288 k-points, light settings) to 6 s (288 k-points, spin-polarised, light settings) on 4 vCPUs (AMD EPYC), summing to 17 s.", "PBEsol relaxation, 2 runs (8 atoms): 6 s (288 k-points, 6 steps) and 7 s (704 k-points, 5 steps) on 4 vCPUs (AMD EPYC).", "PBEsol single point with band energies (8 atoms, 441 k-points, bands at 148 k-points): 7 s on 4 vCPUs (AMD EPYC).", "Together these used 2.5 vCPU-minutes."]}}